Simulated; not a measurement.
{"material": "amorphous Nd₀.₆Sc₀.₄O₁.₅ on 4H-SiC", "family": "amorphous insulators on GaN and silicon carbide", "design": {"channel": "4H-SiC", "host": "Nd", "guest": "Sc", "share": 0.4, "nitrogen": 0}, "what": "one cell of amorphous Nd₀.₆Sc₀.₄O₁.₅", "formula": "Nd24Sc16O60", "method": "Quenched from the melt with the learned potential PET-MAD, which also gave the vibrations, and relaxed with its cell in r²SCAN (our DFT code). The gap with vibrations is from one snapshot, so its difference from the gap at rest is noisy. A gap is at Γ. It passes over one filled level for every 20 anions, and up to as many empty ones that are spread over fewer than ten atoms. The optical permittivity is from r²SCAN in VASP.", "check_against_measurements": {"summary": "Barriers for holes were compared with 18 photoemission values from three groups, mostly of simple oxides on GaN. A change of insulator within one group's values was 0.63 eV off, against 1.03 eV for predicting no change, but among the metal oxides alone it was hardly better than predicting no change. Barriers for electrons failed the same check (1.6 eV off, no better than no change), and oxynitrides, the interface's own dipole and the other properties are unchecked.", "properties": {"barrier for holes": {"bar": "missed, with an error in a change of 0.63 eV, where 0.5 was allowed and predicting no change gives 1.03", "least_change_taken_as_resolved": "0.65 eV"}}, "failed": {"barrier for electrons": "an error in a change of 1.63 eV, against a bar of 0.50 and 1.60 for predicting no change"}}, "known_limit": "Against 12 measured cases on GaN and SiC, ten of this method's conduction edges were within about 0.8 eV, as often high as low. MgO's was about 3 eV too low, and that of an oxide of Al and Ti 1.5 eV too high. So a change in the barrier for electrons between insulators was no better than predicting none. Where our DFT code holds a lanthanide's 4f shell in the core, it uses pslibrary's PAW files with an added f projector. That projector was set by agreement with VASP, so a repeat in VASP isn't wholly independent.", "caveats": ["The learned potential treated Nd as La. DFT has Nd with its 4f shell in the core, so the edges leave out any 4f levels.", "By our own rule, a cell is partly crystallised if its cations' strongest Bragg peak is over half a perfect crystal's. Glassy ones have 0.15 to 0.4 of it, and some lie between.", "The hybrid's gaps of these glasses can miss those of real films by about 2 eV either way. Silica's is 9.9 eV against a measured 8.9 (Afanas'ev and Stesmans, 2000), and MgO's barriers on GaN are 2.3 eV for holes and 0.1 for electrons, against a measured 1.2 and 2.8 (Supardan and colleagues, 2019)."], "quench_ps": 13.8, "partly_crystallised": false, "density_g_cm3": 5.626, "optical_permittivity_zz": 4.1, "gap_ev": {"r2scan": 4.058, "hse06": 5.08, "dielectric_dependent_pbe0": 5.774, "dielectric_dependent_pbe0_with_vibrations": 5.502}, "cations": {"Nd": {"anions_around": 6.833, "median_bond_angstrom": 2.441}, "Sc": {"anions_around": 5.438, "median_bond_angstrom": 2.069}}, "largest_force_left_ev_angstrom": 0.041, "structure_from_learned_potential": {"lattice_angstrom": [[11.735, 0.0, 0.0], [0.0, 11.735, 0.0], [0.0, 0.0, 11.735]], "sites_fractional": [["Nd", 0.7902, 0.8491, 0.8682], ["Nd", 0.2497, 0.832, 0.1148], ["Nd", 0.6545, 0.3759, 0.4671], ["Sc", 0.8104, 0.5147, 0.6193], ["Sc", 0.9793, 0.699, 0.6141], ["O", 0.9743, 0.7855, 0.9428], ["O", 0.0001, 0.0119, 0.44], ["Nd", 0.4, 0.2477, 0.4366], ["O", 0.386, 0.2205, 0.2313], ["O", 0.5303, 0.0949, 0.5846], ["O", 0.7599, 0.6287, 0.736], ["O", 0.4174, 0.5957, 0.5582], ["O", 0.0926, 0.8505, 0.235], ["Nd", 0.4392, 0.9139, 0.8685], ["O", 0.4034, 0.9569, 0.1027], ["O", 0.7942, 0.9714, 0.3521], ["O", 0.7531, 0.2267, 0.3765], ["O", 0.4914, 0.4054, 0.3492], ["Sc", 0.3874, 0.4619, 0.6718], ["O", 0.9845, 0.2108, 0.3037], ["Sc", 0.6716, 0.0171, 0.6487], ["O", 0.3235, 0.6665, 0.2389], ["Nd", 0.0658, 0.9296, 0.7872], ["O", 0.6733, 0.5776, 0.504], ["Nd", 0.259, 0.7057, 0.6338], ["O", 0.1087, 0.6667, 0.5058], ["Sc", 0.7869, 0.612, 0.3725], ["Nd", 0.577, 0.8471, 0.1123], ["O", 0.3421, 0.3427, 0.7953], ["O", 0.4424, 0.7523, 0.9973], ["O", 0.824, 0.0712, 0.584], ["O", 0.6901, 0.1333, 0.7729], ["O", 0.3282, 0.0549, 0.4051], ["Sc", 0.9258, 0.6534, 0.0425], ["O", 0.5717, 0.99, 0.275], ["Sc", 0.9647, 0.3964, 0.9604], ["Nd", 0.5886, 0.7057, 0.6496], ["Sc", 0.8651, 0.9105, 0.508], ["O", 0.3238, 0.4343, 0.0904], ["O", 0.2472, 0.5916, 0.8314], ["Nd", 0.9891, 0.0129, 0.2282], ["O", 0.7571, 0.722, 0.029], ["O", 0.5138, 0.5339, 0.7799], ["O", 0.0147, 0.5551, 0.9127], ["O", 0.8204, 0.0573, 0.1365], ["Nd", 0.4093, 0.5669, 0.9442], ["Nd", 0.0502, 0.6892, 0.3222], ["Nd", 0.5154, 0.2279, 0.7566], ["O", 0.6841, 0.2406, 0.1578], ["O", 0.6258, 0.8843, 0.7533], ["Nd", 0.8991, 0.1996, 0.7366], ["O", 0.5827, 0.301, 0.9377], ["O", 0.8705, 0.4737, 0.4425], ["Nd", 0.73, 0.1411, 0.9744], ["O", 0.704, 0.4805, 0.2729], ["O", 0.5823, 0.5247, 0.05], ["O", 0.0241, 0.3286, 0.0996], ["O", 0.6354, 0.9559, 0.9731], ["O", 0.8351, 0.3049, 0.899], ["Sc", 0.1107, 0.4944, 0.7675], ["Nd", 0.0786, 0.4252, 0.4912], ["Sc", 0.7093, 0.0957, 0.26], ["O", 0.1107, 0.1183, 0.734], ["O", 0.8297, 0.4936, 0.0447], ["O", 0.0687, 0.3415, 0.8301], ["O", 0.9208, 0.8546, 0.6639], ["Nd", 0.8534, 0.3511, 0.2238], ["Sc", 0.8939, 0.1587, 0.4497], ["Nd", 0.1673, 0.2726, 0.2263], ["Sc", 0.6431, 0.8661, 0.3772], ["O", 0.1295, 0.6565, 0.0858], ["O", 0.6939, 0.8746, 0.5372], ["O", 0.3761, 0.0954, 0.8157], ["O", 0.8965, 0.027, 0.8571], ["O", 0.9905, 0.2462, 0.5554], ["O", 0.2152, 0.9187, 0.6079], ["O", 0.2109, 0.2735, 0.433], ["O", 0.4156, 0.8053, 0.7044], ["O", 0.2151, 0.4754, 0.6292], ["Nd", 0.6928, 0.4579, 0.8745], ["Nd", 0.1487, 0.0939, 0.5337], ["Nd", 0.4725, 0.6145, 0.3694], ["Sc", 0.3591, 0.0575, 0.2322], ["O", 0.7394, 0.3754, 0.6687], ["O", 0.6528, 0.7166, 0.2777], ["O", 0.1302, 0.4818, 0.2959], ["O", 0.4819, 0.3462, 0.5906], ["O", 0.8849, 0.6344, 0.2195], ["O", 0.8889, 0.7341, 0.4556], ["Nd", 0.2245, 0.215, 0.8629], ["Nd", 0.5193, 0.3495, 0.141], ["O", 0.2149, 0.8505, 0.9194], ["Nd", 0.4081, 0.9432, 0.5483], ["Sc", 0.2276, 0.5448, 0.1722], ["Sc", 0.1263, 0.6977, 0.9082], ["Sc", 0.7113, 0.5926, 0.1381], ["O", 0.4939, 0.7996, 0.4437], ["O", 0.1923, 0.0767, 0.1804], ["O", 0.9786, 0.5233, 0.6537], ["O", 0.0923, 0.7222, 0.7389]]}, "structure_after_r2scan": {"lattice_angstrom": [[11.483, -0.044, 0.378], [-0.044, 11.314, -0.184], [0.378, -0.184, 11.694]], "sites_fractional": [["Nd", 0.7985, 0.8492, 0.8689], ["Nd", 0.2572, 0.841, 0.1092], ["Nd", 0.624, 0.3892, 0.4628], ["Sc", 0.8009, 0.5019, 0.6154], ["Sc", 0.9709, 0.6844, 0.6345], ["O", 0.9845, 0.7939, 0.9296], ["O", 0.021, 0.9159, 0.3993], ["Nd", 0.3493, 0.2948, 0.4429], ["O", 0.3761, 0.2242, 0.2385], ["O", 0.5733, 0.0824, 0.5832], ["O", 0.7778, 0.6332, 0.7357], ["O", 0.42, 0.5938, 0.5568], ["O", 0.0516, 0.7968, 0.1574], ["Nd", 0.4534, 0.9181, 0.8788], ["O", 0.4123, 0.9703, 0.1119], ["O", 0.7941, 0.9935, 0.3665], ["O", 0.7344, 0.242, 0.3787], ["O", 0.4662, 0.4294, 0.3463], ["Sc", 0.3846, 0.4695, 0.6851], ["O", 0.9634, 0.1785, 0.2955], ["Sc", 0.695, 0.0043, 0.6583], ["O", 0.2894, 0.6825, 0.2713], ["Nd", 0.0735, 0.9299, 0.7802], ["O", 0.6689, 0.5782, 0.5174], ["Nd", 0.2639, 0.718, 0.6128], ["O", 0.1092, 0.6404, 0.5103], ["Sc", 0.7778, 0.6203, 0.3811], ["Nd", 0.5935, 0.8697, 0.117], ["O", 0.3616, 0.3487, 0.8126], ["O", 0.4566, 0.7601, 0.0062], ["O", 0.8588, 0.0538, 0.584], ["O", 0.7114, 0.133, 0.7743], ["O", 0.3259, 0.0861, 0.4405], ["Sc", 0.9374, 0.6845, 0.0563], ["O", 0.5584, 0.0082, 0.2846], ["Sc", 0.9703, 0.4011, 0.9668], ["Nd", 0.5826, 0.7054, 0.6598], ["Sc", 0.8734, 0.8896, 0.5061], ["O", 0.3374, 0.4314, 0.1008], ["O", 0.2694, 0.5844, 0.7939], ["Nd", 0.9653, 0.9798, 0.2194], ["O", 0.7639, 0.7398, 0.041], ["O", 0.5255, 0.5416, 0.7815], ["O", 0.0365, 0.5631, 0.9324], ["O", 0.7913, 0.0166, 0.1324], ["Nd", 0.4082, 0.5665, 0.9507], ["Nd", 0.0517, 0.7024, 0.3371], ["Nd", 0.5435, 0.2395, 0.7473], ["O", 0.7004, 0.2485, 0.1552], ["O", 0.6328, 0.8746, 0.7618], ["Nd", 0.9171, 0.2036, 0.731], ["O", 0.5889, 0.3015, 0.9407], ["O", 0.859, 0.4628, 0.4336], ["Nd", 0.7436, 0.1477, 0.972], ["O", 0.6875, 0.4904, 0.2784], ["O", 0.5818, 0.5327, 0.055], ["O", 0.0148, 0.31, 0.0961], ["O", 0.6363, 0.971, 0.9637], ["O", 0.841, 0.3199, 0.8885], ["Sc", 0.1179, 0.4877, 0.7516], ["Nd", 0.0624, 0.4261, 0.4793], ["Sc", 0.7049, 0.1062, 0.2582], ["O", 0.1167, 0.1194, 0.701], ["O", 0.8337, 0.5006, 0.0557], ["O", 0.0777, 0.3385, 0.8294], ["O", 0.9188, 0.8507, 0.6751], ["Nd", 0.8569, 0.3677, 0.2354], ["Sc", 0.8628, 0.1613, 0.4464], ["Nd", 0.156, 0.2444, 0.2129], ["Sc", 0.6198, 0.8884, 0.4003], ["O", 0.23, 0.6452, 0.039], ["O", 0.7012, 0.8513, 0.537], ["O", 0.3913, 0.088, 0.78], ["O", 0.9102, 0.0369, 0.8623], ["O", 0.9703, 0.2509, 0.5421], ["O", 0.2001, 0.9134, 0.5969], ["O", 0.1658, 0.2654, 0.4018], ["O", 0.4089, 0.8183, 0.7118], ["O", 0.2213, 0.4227, 0.6127], ["Nd", 0.6993, 0.4667, 0.8833], ["Nd", 0.1251, 0.0714, 0.4973], ["Nd", 0.459, 0.6385, 0.3668], ["Sc", 0.3737, 0.0569, 0.2611], ["O", 0.7106, 0.3706, 0.6712], ["O", 0.6378, 0.7374, 0.2907], ["O", 0.1008, 0.4834, 0.2798], ["O", 0.4699, 0.3352, 0.5891], ["O", 0.8803, 0.6429, 0.2353], ["O", 0.8938, 0.7096, 0.476], ["Nd", 0.2327, 0.2104, 0.8333], ["Nd", 0.5215, 0.354, 0.1447], ["O", 0.2237, 0.8714, 0.9176], ["Nd", 0.3975, 0.9838, 0.5941], ["Sc", 0.2309, 0.5451, 0.1758], ["Sc", 0.1498, 0.7012, 0.8989], ["Sc", 0.711, 0.6011, 0.1447], ["O", 0.4669, 0.8263, 0.4637], ["O", 0.1895, 0.0395, 0.2151], ["O", 0.9722, 0.4998, 0.6599], ["O", 0.1006, 0.711, 0.7359]]}, "run_times": ["r²SCAN and HSE06 on the channel's crystal in our DFT code (8 atoms): 8 s on 16 vCPUs (Intel Xeon).", "melt, quench and vibrations of the glass with PET-MAD, 6 runs (100 atoms): 854 to 1,808 s each on 4 vCPUs (AMD EPYC, Intel Xeon).", "r²SCAN relaxation of the glass in our DFT code, 6 runs (100 atoms): 264 to 701 s each on 16 vCPUs (AMD EPYC, Intel Xeon).", "levels of the glass in our DFT code, once with HSE06 and twice with dielectric-dependent PBE0, 6 runs (100 atoms): 231 to 474 s each on 16 vCPUs (AMD EPYC, Intel Xeon).", "melt and quench of the insulator on the channel with PET-MAD, 10 runs (275 atoms): 754 to 4,986 s each on 16 vCPUs (AMD EPYC, Intel Xeon).", "r²SCAN relaxation of the stack in our DFT code, 10 runs (371 atoms): 276 to 831 s each on 16 vCPUs (AMD EPYC, Intel Xeon)."]}